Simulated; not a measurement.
{"formula": "BaAgAu2In", "space_group": "I-4m2", "property": "electric field gradients and quadrupole couplings", "method": {"name": "r²SCAN", "program": "dft", "known_error": "These runs use's own PAW data, which differ from the ground state's."}, "notes": ["The gradients are for atoms at rest. Vzz is the tensor's principal value of largest size. A coupling is the size of eQVzz/h, for the isotope's tabulated quadrupole moment Q (Stone, IAEA, INDC(NDS)-0833, 2021).", "Spin–orbit coupling is left out, which can move the gradients at and beside Au and In. In our tests it moved some heavy elements' by next to nothing, and Bi's in Bi₂Se₃ by over half."], "caution": "Some of these results are doubtful; see the notes after them.", "values": {"sites": {"Ba": {"Vzz_1e21_V_per_m2": 4.81, "asymmetry": 0.0, "isotope": "137Ba", "quadrupole_coupling_size_MHz": 27.4, "highest_NQR_line_MHz": 13.7}, "Ag": {"Vzz_1e21_V_per_m2": 1.37, "asymmetry": 0.0}, "Au": {"Vzz_1e21_V_per_m2": -19.6, "asymmetry": 0.57, "Vzz_axis": "along c (towards a neighbouring Au)", "isotope": "197Au", "quadrupole_coupling_size_MHz": 259, "highest_NQR_line_MHz": 137}, "In": {"Vzz_1e21_V_per_m2": -7.4, "asymmetry": 0.0, "isotope": "115In", "quadrupole_coupling_size_MHz": 138, "highest_NQR_line_MHz": 23.0}}}, "structure": {"cell": {"a": 4.46, "c": 12.666}, "sites": [["Ba", "2a", 0, 0, 0], ["Ag", "2c", 0, 0.5, 0.25], ["Au", "4e", 0, 0, 0.3893], ["In", "2d", 0, 0.5, 0.75]], "relaxed_in": "r²SCAN", "starting_structure": "a calculated one from the Alexandria database"}, "ground_state": {"method": "r²SCAN", "program": "dft", "energy_above_hull_meV_per_atom": 28, "magnetic_order": "none"}, "notes_on_the_results": {"notes": ["By Löwdin's projections in the DFT code, Au's d orbitals hold 9.70 electrons, and dxy + dx²−y² − (dxz + dyz)/2 − dz² is +0.01, with z along the axis of Vzz. These counts move charge from anions to cations, so they compare only between sites with like neighbours, and to about 0.03 electron. A positive imbalance makes Vzz more positive, but uneven p orbitals, which aren't counted, often outweigh it.", "The gradient at Au is less sure than the known error says. Those of linear gold(I) were 11 to 38% too small, and those of square-planar gold(III) up to 1.9 mm/s off, most of all where the measured one is near zero.", "At Ba, Ag and In, a coarser mesh of k-points may change the gradient by up to a quarter, or by 0.04 × 10²¹ V/m² where it is small."]}, "run_times": {"this_property": ["r²SCAN single point with electric field gradients (5 atoms, 3,200 k-points): 77 s on 4 vCPUs (Intel Xeon).", "r²SCAN single point with electric field gradients on a coarser k-mesh as a check (5 atoms, 1,600 k-points): 33 s on 4 vCPUs (Intel Xeon).", "r²SCAN single point (5 atoms, 800 k-points): 22 s on 4 vCPUs (AMD EPYC).", "Together these used 8.8 vCPU-minutes."]}}